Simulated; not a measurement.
{"formula": "GdRh2", "space_group": "Fd-3m", "property": "relaxed structure and ground state", "method": {"name": "BEEF-vdW", "program": "VASP 6.6.1", "in_general": "The crystal is relaxed with density functional theory in VASP, a plane-wave PAW code, using BEEF-vdW, a nonlocal van der Waals functional that was trained on molecules, solids and surfaces, with spin. DFT starts from a learned potential's guess (PET-MAD or PET-OMat) where that lies near the starting structure, and from the starting structure too where the guess goes far. A few collinear magnetic orders are tried wherever a moment survives, and the relaxation keeps the starting symmetry unless such an order lowers it. All this is at 0 K, for perfectly ordered crystals, without zero-point energy, spin–orbit coupling or a Hubbard U. VASP gives the energies, forces and stresses, and our own optimiser moves the atoms and the cell, with the stress corrected for the finite cutoff."}, "caution": "Some of these results are doubtful; see the notes after them.", "values": {"volume_Å3_per_atom": 18.46, "density_g_per_cm3": 10.89, "formation_energy_eV_per_atom": -0.722, "band_gap_eV": 0.0, "magnetic_order": "ferromagnetic", "net_spin_moment_μB_per_formula_unit": 6.97, "largest_atomic_spin_moment_μB": 6.99}, "structure": {"origin_choice": 2, "cell": {"a": 7.623}, "sites": [["Gd", "8a", 0.125, 0.125, 0.125], ["Rh", "16d", 0.5, 0.5, 0.5]], "relaxed_in": "BEEF-vdW", "starting_structure": "a calculated one from the Materials Project", "before_relaxation": {"space_group": "Fd-3m", "origin_choice": 2, "cell": {"a": 7.531}, "sites": [["Gd", "8a", 0.125, 0.125, 0.125], ["Rh", "16d", 0.5, 0.5, 0.5]]}}, "notes_on_the_results": {"notes": ["Relaxed GdRh₂: space group Fd-3m, 6 atoms in the primitive cell, 18.46 Å³ per atom, 10.89 g/cm³", "Neighbours: Gd has 12 Rh at 3.16 Å and 4 Gd at 3.30 Å. Rh has 6 Rh at 2.70 Å and 6 Gd at 3.16 Å [icosahedron].", "Formation energy: −0.722 eV per atom, from hcp Gd (space group P6_3/mmc, antiferromagnetic in BEEF-vdW, unlike the real metal) and fcc Rh (space group Fm-3m).", "Magnetism: undecided, since the lowest states are too close to rank with confidence. One has opposed spins and no net moment, and the results here are for another, which is ferromagnetic, with a net moment of 6.97 μB per formula unit (μ₀M = 1.467 T). The moments within atomic spheres, whose radii are about 0.4 of each atom's shortest bond and so grow with it, are Gd 6.99, Rh −0.07 μB.", "This is the lowest state found from five collinear starts. On the structure relaxed from parallel spins, rougher runs with fewer k-points give the states these energies in meV per Gd, by the share of Gd–Gd pairs that are opposed: parallel, 0; 3/4 at 3.30 Å, +4.4; 1/4 at 3.30 Å, +5.2; half at 3.30 Å, +5.4; all at 3.30 Å, +7.7. With the full k-points, and relaxed only where that promised a gain, the best other state lies 4.9 meV per Gd higher.", "Band gap (BEEF-vdW): none, so it is a metal. The density of states at the Fermi level, averaged over about 0.1 eV, is 0.56 per eV per atom. Its spin polarisation is 3%, in favour of the minority spin."]}, "run_times": {"this_calculation": ["VASP, BEEF-vdW single point, 9 runs (spin-polarised): from 1.7 min (6 atoms, 6×6×6 k-mesh, light settings) to 59 min (12 atoms, 256 k-points) on 16 vCPUs, summing to 1.7 h.", "The learned potential PET-OMat, finite-difference Hessian to precondition DFT's relaxation (6 atoms): 12 s on 4 vCPUs (AMD EPYC).", "VASP, BEEF-vdW relaxation (6 atoms, 6×6×6 k-mesh, spin-polarised, 3 steps): 8.2 min on 16 vCPUs (AMD EPYC).", "VASP, BEEF-vdW single point with band energies (6 atoms, 8×8×8 k-mesh, bands at 45 k-points, spin-polarised): 5.8 min on 16 vCPUs (AMD EPYC).", "Together these used 32 vCPU-hours."]}}